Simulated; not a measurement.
{"formula": "Dy6Co2Ga", "space_group": "Immm", "property": "Bader charges", "method": {"name": "r²SCAN, with Bader's analysis of the density", "program": "our DFT code", "known_error": "In our tests on ten compounds of lanthanides with 4f in the core, our DFT code's charge on the lanthanide was 0.03 to 0.08 e higher than VASP's, and no other element's differed by more."}, "notes": ["Sites are numbered by element in the order of the structure's list, and are given only where an element's atoms differ by 0.05 e or more.", "A Bader charge is not an oxidation state: in a salt it's usually smaller, and in an alloy it also counts how the atoms share the space.", "Our own script averages the atoms' charges, and gives any maximum of the density on a bond between two like atoms of a non-metal or metalloid to those atoms.", "Electrons between the atoms, as in an electride, count as an atom's unless the density has a maximum there.", "The remaining notes are on the crystal's structure and ground state.", "Dy is calculated as trivalent, with its 4f electrons held in the core, so their moment and levels are left out. Its PAW file is pslibrary's, regenerated with an added f projector that was set by agreement with VASP.", "r²SCAN puts the magnetic metals Cr, Fe and Co too low in energy beside many of their compounds, so one that has been made can seem unstable, most of all where that element is among its competing phases.", "r²SCAN can give a metal moments that are too large, or that the real one lacks, and can choose the wrong order."], "structure": {"cell": {"a": 9.192, "b": 9.578, "c": 9.776}, "sites": [["Dy", "8l", 0, 0.3044, 0.2391], ["Dy", "8m", 0.1876, 0, 0.1725], ["Dy", "8n", 0.2799, 0.3207, 0], ["Co", "4g", 0, 0.1632, 0], ["Co", "4i", 0, 0, 0.3875], ["Ga", "2b", 0, 0.5, 0.5], ["Ga", "2d", 0.5, 0, 0.5]], "relaxed_in": "r²SCAN", "starting_structure": "a calculated one from the Materials Project"}, "values": {"mean_charges_e": {"Dy": 0.94, "Co": -1.8, "Ga": -2.03}, "charges_of_unlike_sites_e": {"Dy1": 0.78, "Dy2": 1.0, "Dy3": 1.03, "Ga1": -2.16, "Ga2": -1.9}, "mean_basin_volumes_Å3": {"Dy": 22.2, "Co": 23.8, "Ga": 34.4}}, "ground_state": {"method": "r²SCAN", "program": "our DFT code", "energy_above_hull_meV_per_atom": 12, "magnetic_order_without_4f_moments": "antiferromagnetic"}, "run_times": {"this_property": ["Our DFT code, r²SCAN single point with Bader charges (36 atoms, 108 k-points, spin-polarised): 5.2 min on 16 vCPUs (AMD EPYC)."]}}